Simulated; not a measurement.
{"formula": "Ba8Ag3Au", "space_group": "R-3m", "property": "plasma frequency and Fermi velocity", "method": {"name": "r²SCAN+rVV10", "program": "The DFT code and BoltzTraP2 26.3.1", "known_error": "In our tests on 28 metals, its plasma frequencies missed the measured ones by 13% in the median and were mostly too high, most of all in the magnets Fe and FeSn, at 1.7 and 2.6 times the measured."}, "notes": ["BoltzTraP2 interpolated the bands from 288 irreducible k-points. The sums over the Fermi surface are at 300 K, without spin–orbit coupling. The plasma frequency is Drude's, unscreened. All electrons are taken to have one mean free path λ, which isn't calculated. Correlations that make electrons heavier are left out.", "These are the figures of the magnetic order that is given, and can change much with that order.", "The remaining notes are on the crystal's structure and ground state.", "r²SCAN+rVV10 can give a metal moments that are too large, or that the real one lacks, and can choose the wrong order."], "structure": {"cell": {"a": 9.564, "c": 22.463}, "sites": [["Ba", "6c", 0, 0, 0.2486], ["Ba", "18h", 0.1635, 0.8365, 0.5809], ["Ag", "9d", 0.5, 0, 0.5], ["Au", "3b", 0, 0, 0.5]], "relaxed_in": "r²SCAN+rVV10", "starting_structure": "a calculated one from the Alexandria database"}, "values": {"plasma_frequency_eV": 1.9, "rms_fermi_velocity_1e5_m_per_s": 3.13, "resistivity_times_mean_free_path_1e-16_ohm_m2": 44.8, "lowest_plasma_frequency_eV": 1.71, "highest_plasma_frequency_eV": 1.99, "resistivity_times_mean_free_path_along_best_axis_1e-16_ohm_m2": 40.8, "resistivity_times_mean_free_path_along_worst_axis_1e-16_ohm_m2": 55.7, "spin_polarisation_of_current_percent": -5}, "ground_state": {"method": "r²SCAN+rVV10", "program": "dft", "energy_above_hull_meV_per_atom": 58, "magnetic_order": "ferromagnetic", "kind_of_order_is_decided_in_this_method": false}, "notes_on_the_results": {"notes": ["The plasma frequency is 1.99 eV in the ab plane and 1.71 along c, with a root mean square of 1.90.", "The resistivity times λ is 40.8 × 10⁻¹⁶ Ω m² in the ab plane and 55.7 along c, with a harmonic mean of 44.8.", "The mean plasma frequency is 1.31 eV for the majority spin and 1.38 eV for the minority spin, which add in squares. In these sums the two spins have 0.40 and 0.30 states per eV and atom, with root-mean-square velocities of 2.85 and 3.47 × 10⁵ m/s. With one relaxation time, the current's spin polarisation is 5%, in favour of the minority spin."]}, "run_times": {"this_property": ["r²SCAN+rVV10 single point with band energies, 7 runs (12 atoms, 196 k-points, spin-polarised): from 28 s (bands at 19 k-points) to 2.7 min (bands at 320 k-points) on 16 vCPUs (AMD EPYC), summing to 12 min.", "BoltzTraP2, band interpolation and Boltzmann transport, 4 runs (12 atoms): from 3 s (16 bands, 116 irreducible k-points) to 5 s (16 bands, 288 irreducible k-points) on 4 vCPUs (AMD EPYC), summing to 16 s.", "Together these used 3.3 vCPU-hours."]}}